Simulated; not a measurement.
{"formula": "MnFeCo2", "space_group": "P4/mmm", "property": "optical response and colour of a metal", "method": {"name": "r²SCAN", "program": "dft", "known_error": "In our tests on 21 metals, its reflectance near 633 nm missed the measured one by 4 percentage points in the median, but by 19 to 28 in copper, TiN and AuAl₂, and in an earlier test by 38 in VN."}, "notes": ["The spectrum is that of independent particles, without local fields or spin–orbit coupling. The free electrons' damping isn't calculated, but taken as 0.1 eV. The transitions between bands are smeared by 0.1 eV, and their lifetimes, which would smooth peaks and dips, are left out.", "A reflectance is a flat surface's at normal incidence, and the colour is that of its mirror reflection in daylight. They and ε are means over polarisations. The film is free-standing and has that mean ε, and the sunlight is AM1.5G. The sphere is far smaller than the wavelength, and a value for a range is a mean over photon energy. The dip is the lowest clear local minimum from 390 to 750 nm, and its place is only rough.", "These are the figures of the magnetic order that is given, and can change much with that order. The plasma energy and colour can be far off if the moments are false.", "The lowest plasmon is taken as the first energy at which ε₁ rises through zero with an ε₂ under 2, or under 5 if that zero is sharp. The strongest peak of energy loss can lie far higher.", "The remaining notes are on the crystal's structure and ground state.", "r²SCAN puts the magnetic metals Cr, Fe and Co too low in energy beside many of their compounds, so one that has been made can seem unstable, most of all where that element is among its competing phases.", "r²SCAN can give a metal moments that are too large, or that the real one lacks, and can choose the wrong order."], "structure": {"cell": {"a": 4.023, "c": 2.838}, "sites": [["Mn", "1a", 0, 0, 0], ["Fe", "1c", 0.5, 0.5, 0], ["Co", "2e", 0, 0.5, 0.5]], "relaxed_in": "r²SCAN", "starting_structure": "a calculated one from the Alexandria database"}, "values": {"unscreened_plasma_energy_of_free_electrons_eV": 4.5, "least_unscreened_plasma_energy_over_polarisations_eV": 4.42, "polarisation_of_plasmon_and_onset": "none, as they are those of the mean ε", "lowest_plasmon_eV": 7.4, "interband_onset_eV": null, "reflectance_percent": {"450 nm": 54, "550 nm": 53, "633 nm": 54, "650 nm": 55}, "permittivity_at_633_nm": {"ε1": 3.2, "ε2": 23}, "dip_in_reflectance": {"wavelength_nm": 560, "reflectance_percent": 53}, "interband_ε2": {"0.5 eV": 45, "0.75 eV": 32, "1 eV": 25, "1.25 eV": 25, "1.5 eV": 26, "2 eV": 23, "3 eV": 20, "5 eV": 6.0}, "colour_CIELAB": {"L*": 78, "a*": 1, "b*": -1, "C*": 1}, "sunlight_absorbed_by_an_opaque_piece_percent": 43, "daylight_through_a_10_nm_film_percent": 19, "width_of_hyperbolic_range_eV": 0.0, "absorption_of_a_small_sphere_in_water_um2_per_um3": {"400 to 700 nm": 11, "700 to 1350 nm": 4.9}, "mean_interband_ε2_from_800_to_2500_nm": 29}, "ground_state": {"method": "r²SCAN", "program": "dft", "energy_above_hull_meV_per_atom": 15, "magnetic_order": "ferromagnetic"}, "notes_on_the_results": {"notes": ["The free electrons' plasma energy is 4.50 eV (4.4 across c and 4.7 along c). The mean ε₁ first rises through zero at 1.03 eV, but with an ε₂ of 26 that is too damped to count as a plasmon. The lowest zero that is sharp, or has little loss, is the plasmon at 7.40 eV. By axis, the lowest plasmons are: 7.36 eV (a zero at 0.99 eV is too damped) across c and none under 8 eV (a zero at 1.15 eV is too damped) along c.", "The mean ε₂ of the transitions between bands is already over 1 at 0.3 eV, the lowest energy that is looked at, so no onset is given. A clear window, in which it stays under 1 just above the plasmon, is looked for only where the plasmon lies under 5 eV.", "The absorption of a small sphere of it in water has no strong, clear peak between 0.5 and 5 eV, but rises to 83 μm² per μm³ by 5 eV. The sphere's plasmon needs ε₁ near −3.5 and a small ε₂.", "From 2.67 eV to 3.24 eV, ε₁ is negative for one polarisation and positive for another, and that is the widest of several such stretches. But to count as hyperbolic it has to be larger in size than ε₂ in both, and no such range is 0.05 eV wide. Within that stretch it comes nearest at 2.80 eV, where ε is 1.9 + 20i across c and −2.3 + 22i along c."]}, "run_times": {"this_property": ["r²SCAN single point with independent-particle optics (4 atoms, 4,608 k-points, 36 empty bands, spin-polarised): 18 min on 4 vCPUs (AMD EPYC)."]}}